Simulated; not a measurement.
{"formula": "Ca2SiO4", "space_group": "I4/mmm", "property": "point defect", "of": {"defect": "interstitial O"}, "method": {"name": "HSE06 supercell at one k-point, with the atoms held where r²SCAN left them after a search in PBEsol, and corrected for its size", "program": "VASP 6.6.1, with our DFT code for the band gap and the permittivities, and pydefect 0.10.1 for the correction"}, "notes": ["Charges from +2 to −2 were calculated, in a supercell of 63 atoms whose images lie 9.5 Å apart. There, at one mean-value k-point, away from Γ, VASP relaxed 15 defect structures with PBEsol, and then, with r²SCAN, the best at each charge that the defect held. A relaxation stops, often at its first step in the second functional, once it is predicted to gain under 4 meV more in the first or 8 meV in the second, and that gain is counted. One that runs out of steps may have up to 50 meV left. The size correction (after Kumagai and Oba) uses a static permittivity of 11.7 to 16.3 by axis.", "Each charge's spin was chosen at a k-point that splits degenerate levels, and in PBEsol unless another came close there, so a higher one may be the true one. Only its likeliest places were calculated, so a lower one may have been missed. Only the nearest neighbours are listed, so longer bonds may be left out.", "The remaining notes are on the crystal's structure and ground state.", "The gap in r²SCAN is typically 20 to 30% too narrow, by our tests."], "caution": "Some of these results are doubtful; see the notes after them.", "structure": {"cell": {"a": 3.567, "c": 11.637}, "sites": [["Ca", "4e", 0, 0, 0.3538], ["Si", "2a", 0, 0, 0], ["O", "4c", 0, 0.5, 0], ["O", "4e", 0, 0, 0.1553]], "relaxed_in": "r²SCAN", "starting_structure": "a calculated one from the Materials Project"}, "values": {"host_band_gap_eV": 6.13, "stable_charges": [1, 0, -2], "transition_levels": [{"charges": "+1/0", "above_valence_band_eV": 0.29, "below_conduction_band_eV": 5.84}, {"charges": "0/-2", "above_valence_band_eV": 3.23, "below_conduction_band_eV": 2.9}]}, "ground_state": {"method": "r²SCAN", "program": "our DFT code", "energy_above_hull_meV_per_atom": 153, "magnetic_order": "none"}, "notes_on_the_results": {"notes": ["VASP then ran HSE06 on four of the defect's structures and on the perfect cell, with the atoms held. Those are the states that were stable in r²SCAN or might become so, and the hybrid hasn't tested any other charge. The valence-band top is the perfect cell's highest level, moved by r²SCAN's step from its k-point to the true top, and the gap of 6.1 eV is HSE06's by our DFT code.", "As the Fermi level rises through the gap, the defect's charge goes from +1 to 0, then −2. (+1/0) lies 0.29 eV above the valence-band top and 5.84 eV below the conduction-band bottom. (0/−2) lies 3.23 eV above the valence-band top and 2.90 eV below the conduction-band bottom. It takes more than one electron at once (negative U), and there the charge −1 lies 0.13 eV higher.", "Counting from the valence-band top, the study from r²SCAN's energies, in the same gap, has (+1/0) at 0.71 eV; (0/−1) at 3.13 eV; (−1/−2) at 3.16 eV.", "At a charge of −2, it has 4 Ca at 2.09 Å and 4 O at 2.44 Å. At a charge of 0, it has 1 O at 1.47 Å. At a charge of +1, with one unpaired electron and 59% of the atoms' spin on two O, it has 1 O at 1.40 Å.", "At a charge of +1, HSE06 leaves a force of 1.9 eV/Å, net of any in the perfect cell, on an atom, so that state might gain up to some tenths of an eV by relaxing.", "HSE06 often makes so wide a gap too narrow, by a few tenths of an eV or, in the widest, by over 2 eV, so levels may lie further from one edge or both than is given, and one just inside the true gap may be missed.", "The remaining notes are on the crystal's structure and ground state.", "The crystal lies 153 meV per atom above another structure of this formula, a measured one (COD 9014595) in space group Pnma."], "on_the_method": {"known_error": "This sort of defect wasn't checked systematically, but donors' levels deeper than 0.1 eV were 0.3 eV from measured ones on average, and anion vacancies' 0.5 eV."}}, "run_times": {"this_property": ["Our DFT code, r²SCAN single point (7 atoms, 147 k-points): 5 s on 4 vCPUs (AMD EPYC).", "Our DFT code, HSE06 single point with band energies (7 atoms, 64 k-points, bands at 2 k-points): 86 s on 16 vCPUs (AMD EPYC).", "Our DFT code, r²SCAN single point with band energies (7 atoms, 243 k-points, bands at 4 k-points): 5 s on 4 vCPUs (AMD EPYC).", "Our DFT code, r²SCAN DFPT Γ-point phonons, permittivity and Born charges with their ground state (7 atoms, 147 k-points, further k-points of its own for the field's response): 17 s on 4 vCPUs (AMD EPYC).", "pydefect, finite-size charge corrections, 16 runs: 2 to 3 s each on 4 vCPUs, summing to 37 s.", "Its runs, timed or not, include those on the perfect crystal, and the semilocal search for the defect's structures."]}}